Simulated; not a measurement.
{"formula": "Sr2PdPtIn4", "space_group": "Amm2", "property": "relaxed structure and formation energy", "method": {"name": "r²SCAN", "program": "dft", "known_error": "On alloys and other crystals with few anions or none in our tests, it missed measured formation enthalpies by 0.05 eV per atom and volumes by 1.5% on average. Its competing phases and elements may have used any of our builds. Put on one zero, their energies agreed within 0.13 meV per atom in nine of ten, but about one magnetic run in fifty ended in another state."}, "notes": ["A learned potential took the relaxation's first steps, and DFT finished it. No distortion of lower symmetry was looked for, except any that an order of spins or orbitals brings, so the crystal may be unstable against one.", "The values with spin–orbit coupling rest on a further run, with no atom moved. All the others leave it out.", "The hull is built from a list of measured and predicted phases of these elements, in the same method. Most of those were relaxed by a learned potential and then loosely by DFT, which in a few left the potential's cell as it was.", "In our tests the cohesive energies of 22 transition metals missed by 0.4 eV per atom on average, and a compound carries its elements' errors in proportion.", "The states at the Fermi level are averaged over about 0.1 eV.", "A label such as Sr1 counts that element's sites, in the structure's order.", "The formation energy is relative to fcc Sr (ferromagnetic in r²SCAN, unlike the real metal; the moments lower that metal by about 8 meV per Sr atom), fcc Pd (ferromagnetic in r²SCAN, unlike the real metal; the moments lower that metal by about 10 meV per Pd atom), fcc Pt and tetragonal In.", "Our list of phases has no other structure of this formula, so none was compared."], "values": {"formation_energy_eV_per_atom": -0.746, "energy_above_hull_meV_per_atom": 2, "cohesive_energy_eV_per_atom": 3.62, "band_gap_eV": 0.0, "states_at_fermi_level_per_eV_per_atom": 0.41, "unenhanced_sommerfeld_coefficient_mJ_per_K2_per_mol_of_atoms": 0.98, "density_g_per_cm3": 7.89, "volume_Å3_per_atom": 24.64, "magnetic_order": "none", "formation_energy_with_spin_orbit_eV_per_atom": -0.739, "band_gap_with_spin_orbit_eV": 0.0, "states_at_fermi_level_with_spin_orbit_per_eV_per_atom": 0.41, "dimensions_of_bonding": 3, "is_polar": true, "nearest_neighbours_Å": {"Pd–In": 2.79, "Pt–In": 2.79, "Sr–Pd": 3.07, "Sr–Pt": 3.09}, "neighbours": {"Sr1": "3 Pd (1 at 3.07 and 2 at 3.32 Å) and 10 In (4 at 3.46, 2 at 3.53 and 4 at 3.60 Å)", "Sr2": "3 Pt (1 at 3.09 and 2 at 3.30 Å) and 10 In (4 at 3.46, 2 at 3.51 and 4 at 3.61 Å)", "Pd": "6 In (2 at 2.79 and 4 at 2.84 Å) and 3 Sr (1 at 3.07 and 2 at 3.32 Å)", "Pt": "6 In (2 at 2.79 and 4 at 2.83 Å) and 3 Sr (1 at 3.09 and 2 at 3.30 Å)", "In1": "1 Pt at 2.79 Å, 2 Pd at 2.84 Å, 4 In (1 at 3.11, 2 at 3.22 and 1 at 3.49 Å) and 5 Sr (2 at 3.46, 1 at 3.53 and 2 at 3.60 Å)", "In2": "1 Pd at 2.79 Å, 2 Pt at 2.83 Å, 4 In (1 at 3.10, 2 at 3.22 and 1 at 3.49 Å) and 5 Sr (2 at 3.46, 1 at 3.51 and 2 at 3.61 Å)"}, "lowest_mixture_of_other_formulas": [{"formula": "SrPdIn2", "space_group": "Cmcm", "share_of_atoms": 0.5, "formation_energy_eV_per_atom": -0.697, "structure_is_from": "the Materials Project"}, {"formula": "SrPtIn2", "space_group": "Cmcm", "share_of_atoms": 0.5, "formation_energy_eV_per_atom": -0.8, "structure_is_from": "the Materials Project"}], "energy_above_that_mixture_meV_per_atom": 2}, "structure": {"cell": {"a": 7.938, "b": 4.508, "c": 11.015}, "sites": [["Sr", "2a", 0, 0, 0], ["Sr", "2b", 0.5, 0, 0.1197], ["Pd", "2a", 0, 0, 0.2791], ["Pt", "2b", 0.5, 0, 0.839], ["In", "4c", 0.1959, 0, 0.7123], ["In", "4c", 0.3046, 0, 0.4057]], "relaxed_in": "r²SCAN", "before_relaxation": {"source": "a calculated one from the Open Quantum Materials Database", "space_group": "Amm2", "cell": {"a": 8.009, "b": 4.544, "c": 11.026}, "sites": [["Sr", "2a", 0, 0, 0], ["Sr", "2b", 0.5, 0, 0.1242], ["Pd", "2a", 0, 0, 0.2813], ["Pt", "2b", 0.5, 0, 0.8426], ["In", "4c", 0.1962, 0, 0.7131], ["In", "4c", 0.3039, 0, 0.4108]]}}, "notes_on_the_results": {"notes": ["No moments survive from a start with parallel spins."]}, "run_times": {"relaxation_and_ground_state": ["The learned potential PET-MAD, first guess at the structure, which DFT may not use (8 atoms): 16 s on 4 vCPUs (AMD EPYC).", "r²SCAN single point, 4 runs (8 atoms): from 11 s (192 k-points, light settings) to 27 s (480 k-points) on 4 vCPUs (AMD EPYC), summing to 74 s.", "r²SCAN relaxation, 2 runs (8 atoms): 17 s (480 k-points, 4 steps) and 19 s (240 k-points, 5 steps) on 16 vCPUs (AMD EPYC).", "r²SCAN single point with band energies (8 atoms, 240 k-points, bands at 217 k-points): 23 s on 16 vCPUs (AMD EPYC).", "r²SCAN single point with density of states (8 atoms, 108 k-points, 864-point k-mesh for the density of states): 15 s on 16 vCPUs (AMD EPYC).", "r²SCAN+SOC single point with density of states (8 atoms, 108 k-points, 864-point k-mesh for the density of states): 41 s on 16 vCPUs (AMD EPYC).", "Together these used 37 vCPU-minutes."]}}